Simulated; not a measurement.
{"formula": "CuCl2", "space_group": "C2/m", "property": "orbital make-up of the electronic states", "method": {"name": "r²SCAN+U+rVV10 (U = 3 eV on Cu), with Löwdin's projections of the states", "program": "our DFT code", "known_error": "In our tests on eleven compounds of Cr to Ni, VASP's U, which acts on other orbitals than our DFT code's, gave the d states 1 to 9 points more of the valence edge, in one made the lowest empty state another band's, and moved the d states' centre up by up to 0.4 eV and the anion's p down by up to 0.6 in the five where those were compared, while another choice of orbitals often changes a share by 10 to 60% of itself."}, "notes": ["Our DFT code projects the states on free atoms' orbitals, made orthogonal by Löwdin's method, and our own script averages over energy, so counts and shares are approximate.", "A shell's centre is the mean energy of the middle 80% of its filled states, over all its element's atoms, and its marks are the means around their 10% and 90% points. Its count includes its share of the bonds, so a formally empty shell has one too.", "Energies are from the valence-band top, and states are counted down to −12 eV, or −17 for Cl 3p. A shell may have gaps between its marks, so its centre is a mean and needn't be a level. Weight in a distant band can pull a mark far out, and the centre too.", "The U lowers the filled states of the shell that it acts on and raises the empty ones, so these figures depend on its size.", "The shares of the highest filled and the lowest empty state are means over any states that are degenerate with them. Those within 0.3 eV can differ, since a flatter band nearby can outweigh that state.", "The rest of the states lies in shells that aren't named, such as most elements' outer s, or in no orbital, as between the atoms. Most metals' empty p shells aren't projected on, so their neighbours' counts and shares take in part of that weight.", "The remaining notes are on the crystal's structure and ground state.", "A non-collinear magnetic order, of which none was calculated, may be lower.", "In our tests on five chlorides and bromides, the gap in r²SCAN with a U was up to 1.5 eV too narrow.", "r²SCAN+U+rVV10 can choose the wrong magnetic order, or give one to a crystal that really has none."], "caution": "The crystal's structure or ground state is in some doubt; see the notes after the results.", "values": {"filled_shells": {"Cu 3d": {"electrons_per_atom": 9.3, "centre_eV": -3.33, "lower_mark_eV": -5.0, "upper_mark_eV": -1.6}, "Cl 3p": {"electrons_per_atom": 5.5, "centre_eV": -2.2, "lower_mark_eV": -4.5, "upper_mark_eV": -0.5}}, "shares_within_0.3_eV_of_the_valence_band_top_percent": {"Cl 3p": 82, "Cu 3d": 17, "the rest": 1}, "shares_within_0.3_eV_of_the_conduction_band_bottom_percent": {"Cu 3d": 53, "Cl 3p": 45, "the rest": 2}, "shares_of_the_highest_filled_state_percent": {"Cl 3p": 85, "Cu 3d": 14, "the rest": 1}, "shares_of_the_lowest_empty_state_percent": {"Cu 3d": 58, "Cl 3p": 39, "the rest": 3}}, "structure": {"cell": {"a": 6.709, "b": 3.296, "c": 6.517, "beta": 118.4}, "sites": [["Cu", "2a", 0, 0, 0], ["Cl", "4i", 0.2709, 0, 0.7628]], "relaxed_in": "r²SCAN+U+rVV10 (U = 3 eV on Cu)", "starting_structure": "a measured one from the Crystallography Open Database"}, "ground_state": {"method": "r²SCAN+U+rVV10", "program": "our DFT code", "energy_above_hull_meV_per_atom": 0, "magnetic_order": "antiferromagnetic"}, "notes_on_the_results": {"notes": ["The remaining notes are on the crystal's structure and ground state.", "Learned potentials relaxed some other structures of this formula and put them higher, and DFT didn't calculate them, so one may still be lower.", "The electrons with a U may settle in several states, and this is the lowest that a search found in this cell."]}, "run_times": {"this_property": ["Our DFT code, r²SCAN+U+rVV10 single point with density of states (12 atoms, 100 k-points, 800-point k-mesh for the density of states, spin-polarised): 57 s on 16 vCPUs (AMD EPYC)."]}}